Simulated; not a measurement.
{"formula": "RePCl9", "space_group": "P-1", "property": "orbital make-up of the electronic states", "method": {"name": "r²SCAN+rVV10, with Löwdin's projections of the states", "program": "our DFT code", "known_error": "In our tests on 61 crystals, our DFT code and VASP agreed within 0.05 eV on a centre and 1 point on a share nine times in ten, but another choice of orbitals often changes a share by 10 to 60% of itself, and typically moves a centre by 0.1 eV, or by 0.3 for an early metal's d and 0.7 for a metal's p."}, "notes": ["Our DFT code projects the states on free atoms' orbitals, made orthogonal by Löwdin's method, and our own script averages over energy, so counts and shares are approximate.", "A shell's centre is the mean energy of the middle 80% of its filled states, over all its element's atoms, and its marks are the means around their 10% and 90% points. Its count includes its share of the bonds, so a formally empty shell has one too.", "Energies are from the valence-band top, and states are counted down to −12 eV, or −17 for P 3p and Cl 3p. A shell may have gaps between its marks, so its centre is a mean and needn't be a level. Weight in a distant band can pull a mark far out, and the centre too.", "The shares of the highest filled and the lowest empty state are means over any states that are degenerate with them. Those within 0.3 eV can differ, since a flatter band nearby can outweigh that state.", "The rest of the states lies in shells that aren't named, such as most elements' outer s, or in no orbital, as between the atoms. Most metals' empty p shells aren't projected on, so their neighbours' counts and shares take in part of that weight.", "These states are calculated without spin–orbit coupling, which would split Re 5d.", "The remaining notes are on the crystal's structure and ground state.", "Without a U, the gap in r²SCAN+rVV10 of a compound with moments on an open d shell can be several times too narrow.", "With spin–orbit coupling a gap in r²SCAN+rVV10 is usually too narrow, so it needn't be nearer the real one than the gap without.", "The magnetic orders were compared without spin–orbit coupling, which is strong on Re, and can change which is lowest.", "r²SCAN+rVV10 can choose the wrong magnetic order, or give one to a crystal that really has none."], "caution": "The crystal's structure or ground state is in some doubt; see the notes after the results.", "structure": {"cell": {"a": 6.78, "b": 8.893, "c": 9.302, "alpha": 100.25, "beta": 95.46, "gamma": 96.22}, "sites": [["Re", "2i", 0.1135, 0.1285, 0.1731], ["P", "2i", 0.4517, 0.3149, 0.7212], ["Cl", "2i", 0.0168, 0.7438, 0.6251], ["Cl", "2i", 0.084, 0.3393, 0.0579], ["Cl", "2i", 0.1287, 0.9126, 0.2844], ["Cl", "2i", 0.2199, 0.9853, 0.9489], ["Cl", "2i", 0.2381, 0.4463, 0.7303], ["Cl", "2i", 0.337, 0.5947, 0.3779], ["Cl", "2i", 0.3458, 0.1111, 0.6115], ["Cl", "2i", 0.4431, 0.2153, 0.2601], ["Cl", "2i", 0.4406, 0.6946, 0.0798]], "relaxed_in": "r²SCAN+rVV10", "starting_structure": "a measured one from the Crystallography Open Database"}, "values": {"filled_shells": {"Re 5d": {"electrons_per_atom": 5.0, "centre_eV": -3.05, "lower_mark_eV": -5.3, "upper_mark_eV": -0.1}, "P 3p": {"electrons_per_atom": 1.6, "centre_eV": -8.08, "lower_mark_eV": -8.2, "upper_mark_eV": -7.1}, "Cl 3p": {"electrons_per_atom": 5.2, "centre_eV": -3.78, "lower_mark_eV": -6.8, "upper_mark_eV": -1.6}}, "shares_within_0.3_eV_of_the_valence_band_top_percent": {"Re 5d": 52, "Cl 3p": 46, "the rest": 2}, "shares_within_0.3_eV_of_the_conduction_band_bottom_percent": {"Re 5d": 45, "Cl 3p": 34, "the rest": 20}, "shares_of_the_highest_filled_state_percent": {"Re 5d": 54, "Cl 3p": 44, "the rest": 2}, "shares_of_the_lowest_empty_state_percent": {"Re 5d": 63, "Cl 3p": 27, "the rest": 9}}, "ground_state": {"method": "r²SCAN+rVV10", "program": "our DFT code", "energy_above_hull_meV_per_atom": 0, "magnetic_order": "antiferromagnetic"}, "notes_on_the_results": {"notes": ["The remaining notes are on the crystal's structure and ground state.", "The ground state's band edges weren't searched for again with spin–orbit coupling, so its gap with that may be too wide."]}, "run_times": {"this_property": ["Our DFT code, r²SCAN+rVV10 single point with density of states (44 atoms, 3×3×3 k-mesh, 6×6×6 k-mesh for the density of states, spin-polarised): 5.1 min on 16 vCPUs (AMD EPYC)."]}}